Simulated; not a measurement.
{"property": "migration barrier of a dopant or an impurity", "host": "Si", "host_structure": "diamond-cubic", "guest": "Hf", "defect": "interstitial Hf", "charge": 0, "unpaired_electrons": 2, "choice_of_charge": "A rough first look in r²SCAN tried the charges +2, +1 and 0. This one was taken as the lowest of those over part of the gap. It needn't be the stable one at a given Fermi level.", "definition": "The highest point of the lowest path that was found on which the guest can travel without end in at least one direction, counted from the defect's lowest form (a form is a relaxed local minimum), at a fixed charge and spin. As for diffusion in equilibrium, the path needn't pass through that form, though a guest that starts there has to get out of it first. The guest may take a host atom's site while that atom stays beside it (within 3.3 Å for the lowest form, unless the path has a lower one, and about 4.7 Å on the way, or 0.3 Å more in the larger cell). It leaves out the energy to form the defect, and any trapping at others.", "method": "Plane-wave PAW DFT in our DFT code, on the host's r²SCAN lattice, with the supercell fixed and all atoms free. Forms were relaxed from many starts and joined by climbing-image elastic bands, in r²SCAN at 420 eV, in 64 sites with 2×2×2 k-points. The search then went on from its low forms and hops in 216 sites with one mean-value k-point. In all it took 132 relaxations and 93 bands in r²SCAN. r²SCAN's barrier is from single points on the deciding structures, at 520 eV with 2×2×2 k-points. HSE06's adds to each of those the change from r²SCAN to HSE06 in the 64-site cell, where both relaxed the forms and the bands. HSE06 had no search of its own. The number of unpaired electrons was held, and a path on which it changes could be lower. There is no zero-point, thermal, spin–orbit or added dispersion term.", "known_errors": "Against measured barriers of interstitials, r²SCAN missed 13 in covalent semiconductors, mostly silicon, by 0.11 eV on average (at worst 0.75 too low); 5 of H, Li and He in TiO₂, SnO₂ and In₂O₃ by 0.42 eV on average (at worst 1.15 too low); and 10 loosely measured ones, most in nitrides, by 0.43 eV on average (at worst 1.15 too low). HSE06 did about as well. None was of a halogen or in HfO₂, ZrO₂ or Al₂O₃, and a measured barrier can include trapping or be along a harder direction. The search can miss a lower form or path. A second one, with other random starts and twice the effort, moved 3 of 97 barriers by over 0.1 eV. VASP, on the same structures, came within 0.02 eV of 18 r²SCAN barriers of closed-shell defects in hosts with a gap, on average, and 0.11 at worst.", "doubts": ["Some of these results are doubtful; see the notes after them."], "migration_barrier_eV": {"r2SCAN": 2.26, "HSE06": 2.3}, "r2SCAN_barrier_is_for_travel": "in all three dimensions", "directions": {"about": "These are r²SCAN's as relaxed, and those by extent count from form A. Directions and planes are in the conventional cell, and stand for their equivalents, which together may span more dimensions than one path does. All but the lowest had a lighter search, and so are upper bounds.", "r2SCAN_barriers_by_extent_of_travel_eV": {"in all three dimensions": 2.27}}, "path": {"about": "Structures and energies here are r²SCAN's as relaxed, before the final single points, and energies count from form A. A letter stands for all of a form's copies by symmetry, and a hop may be taken either way. Up to five of the lowest forms are listed, with those on the path. Other atoms than those named may lie well off their sites.", "forms": {"A": {"r2SCAN_energy_eV": 0.0, "is": "Hf between the sites. Nearest to the guest are 4 Si at 2.48 to 2.52 Å and 6 Si at 2.76 to 2.82 Å."}, "B": {"r2SCAN_energy_eV": 2.15, "is": "Hf between the sites, with a displaced Si atom 2.6 Å from it. Nearest to the guest are 2 Si at 2.65 to 2.66 Å and 6 Si at 2.94 to 2.96 Å."}}, "hops": [{"hop": 1, "between": ["A", "A"], "largest_moves": "Hf by 2.4 Å", "r2SCAN_energies_along_it_eV": [0.0, 0.72, 2.27, 1.13, 0.24, 0.0], "is_the_highest": true, "its_moments_or_occupations_change_on_the_way": true}], "a_sequence_of_hops_that_repeats": [1], "at_the_highest_saddle": "Nearest to the guest are 6 Si at 2.52 to 2.60 Å."}, "other_spins_with_energies_over_this_lowest_form": [{"unpaired_electrons": 0, "is_a_closed_shell": true, "lowest_form_eV": {"r2SCAN": 0.06, "HSE06": 0.07}, "top_of_its_path_eV": {"r2SCAN": 2.33, "HSE06": 2.17}}], "r2SCAN_as_relaxed_by_sites_in_the_supercell_eV": {"64": 2.34, "216": 2.27, "64, for the larger cell's form and saddle": 2.34}, "structures": {"about": "The cells are the host's r²SCAN ones. The atoms are those within 4.5 Å of the guest, in Å from it, as r²SCAN relaxed them. The saddle needn't lie beside the lowest form.", "space_group": "Fd-3m (227)", "conventional_cell_ang": [[5.444, 0.0, 0.0], [0.0, 5.444, 0.0], [0.0, 0.0, 5.444]], "supercell_ang": [[0.0, -16.332, 0.0], [-16.332, 0.0, 0.0], [0.0, 0.0, -16.332]], "lowest_form": ["Hf 0.00 0.00 0.00", "Si -1.45 -1.42 1.43", "Si -1.47 1.44 -1.43", "Si 1.43 -1.48 -1.45", "Si 1.44 1.45 1.48", "Si 2.76 0.02 -0.02", "Si 0.01 0.01 -2.78", "Si 0.01 2.78 -0.01", "Si 0.00 -2.81 -0.04", "Si 0.00 0.04 2.82", "Si -2.82 0.02 -0.01"], "highest_saddle": ["Hf 0.00 0.00 0.00", "Si 0.92 -0.60 2.26", "Si -0.92 0.60 -2.26", "Si -0.92 -2.27 0.61", "Si 0.92 2.27 -0.61", "Si 2.33 0.82 0.81", "Si -2.33 -0.82 -0.82", "Si 1.98 -1.98 -1.97", "Si -1.98 1.98 1.97", "Si 3.43 -0.65 -0.65", "Si -3.43 0.65 0.65", "Si -0.64 0.69 3.43", "Si 0.64 -0.69 -3.43", "Si 0.63 -3.44 -0.69", "Si -0.63 3.44 0.69"]}, "notes_on_the_results": {"doubts": ["If the spin changes on the way, to 0 unpaired electrons, the barrier in HSE06 could be as low as 2.17 eV. The crossing between the spins wasn't calculated."]}, "warnings_in_any_run_including_those_set_aside": {"cutoff_below_recommended": "The cutoff of 420 eV is below the recommended 500 eV.", "changed_orbitals": "An atom's p, d or f electrons moved to other orbitals or atoms between two SCF runs.", "lost_moment": "An atom or the cell lost its initial magnetic moment.", "changed_spin": "The magnetic moment of an atom or the cell changed by 0.1 Bohr magnetons between two SCF runs.", "neb_electronic_states": "The barrier may be based on energies from two different electronic states.", "neb_end_point": "The last end point has a residual force of 0.0702 eV/Å, so the barrier from this end point is underestimated.", "gap_may_close": "At image 3: The band gap may be spurious or overestimated because this calculation uses exact exchange with too few k-points.", "excitonic_instability": "This calculation may have missed a lower-energy state that has a band gap or unpaired electrons."}, "run_times": ["a first look at one charge, with several r²SCAN relaxations side by side, in our DFT code (65 atoms): 432 s on 16 vCPUs (AMD EPYC).", "a stretch of the search, which is many r²SCAN relaxations and elastic bands, in our DFT code, 9 runs (65 to 217 atoms): 1,208 to 7,158 s each on 16 vCPUs (AMD EPYC).", "r²SCAN single point, in our DFT code, 6 runs (65 atoms): 18 to 46 s each on 16 vCPUs (AMD EPYC).", "a stretch of the search, which is many r²SCAN relaxations and elastic bands, in our DFT code, 2 runs (217 atoms): 1,839 to 6,845 s each on 32 vCPUs (AMD EPYC).", "r²SCAN single point, at the higher cutoff and on the finer mesh, in our DFT code, 5 runs (217 atoms): 176 to 371 s each on 16 vCPUs (AMD EPYC).", "relaxations in r²SCAN and then in HSE06, in our DFT code, 2 runs (65 atoms): 114 to 289 s each on 16 vCPUs (AMD EPYC).", "elastic bands in r²SCAN and then in HSE06, with their ends' relaxations, in our DFT code, 3 runs (65 atoms): 856 to 1,648 s each on 16 vCPUs (AMD EPYC).", "HSE06 single point, in our DFT code, 2 runs (65 atoms): 107 to 202 s each on 16 vCPUs (AMD EPYC).", "r²SCAN single points that test a closed shell against spin-polarised states, in our DFT code (217 atoms): 472 s on 16 vCPUs (AMD EPYC).", "r²SCAN and HSE06 single points that test a closed shell against spin-polarised states, in our DFT code, 2 runs (65 atoms): 540 to 1,085 s each on 16 vCPUs (AMD EPYC)."]}